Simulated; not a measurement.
{"formula": "Na2Al2TeS3", "space_group": "C2", "property": "relaxed structure and formation energy", "method": {"name": "r²SCAN+rVV10", "program": "dft"}, "notes": ["A learned potential took the relaxation's first steps, and DFT finished it. No distortion of lower symmetry was looked for, except any that an order of spins or orbitals brings, so the crystal may be unstable against one.", "The values with spin–orbit coupling rest on a further run, with no atom moved. All the others leave it out.", "The hull is built from a list of measured and predicted phases of these elements, in the same method. Most of those were relaxed by a learned potential and then loosely by DFT, which in a few left the potential's cell as it was.", "A label such as S1 counts that element's sites, in the structure's order.", "The formation energy is relative to bcc Na, fcc Al, trigonal Te and orthorhombic S₈.", "Our list of phases has no other structure of this formula, so none was compared.", "The gap in r²SCAN+rVV10 is typically 20 to 30% too narrow, by our tests."], "structure": {"cell": {"a": 11.027, "b": 6.356, "c": 6.619, "beta": 122.43}, "sites": [["Na", "4c", 0.1574, 0, 0.8857], ["Al", "4c", 0.1332, 0.4486, 0.3984], ["Te", "2a", 0, 0.6642, 0], ["S", "2b", 0, 0.2637, 0.5], ["S", "4c", 0.2471, 0.7035, 0.6754]], "relaxed_in": "r²SCAN+rVV10", "before_relaxation": {"source": "a calculated one, made by putting other elements into a structure from the Materials Project or the Crystallography Open Database and relaxing it with the learned potential PET-OMat", "space_group": "C2", "cell": {"a": 11.382, "b": 6.346, "c": 6.647, "beta": 121.29}, "sites": [["Na", "4c", 0.1531, 0, 0.8803], ["Al", "4c", 0.1329, 0.4472, 0.3984], ["Te", "2a", 0, 0.6601, 0], ["S", "2b", 0, 0.2657, 0.5], ["S", "4c", 0.248, 0.7011, 0.6737]]}}, "values": {"formation_energy_eV_per_atom": -1.25, "energy_above_hull_meV_per_atom": 17, "cohesive_energy_eV_per_atom": 3.94, "band_gap_eV": 3.71, "gap_is_direct": false, "least_direct_gap_eV": 3.75, "density_g_per_cm3": 2.75, "volume_Å3_per_atom": 24.47, "magnetic_order": "none", "formation_energy_with_spin_orbit_eV_per_atom": -1.248, "band_gap_with_spin_orbit_eV": 3.63, "least_direct_gap_with_spin_orbit_eV": 3.69, "dimensions_of_bonding": 3, "is_polar": true, "nearest_neighbours_Å": {"Al–S": 2.25, "Al–Te": 2.61, "Na–S": 2.75}, "neighbours": {"Na": "3 S (1 at 2.75 and 2 at 2.82 Å) and 2 Te at 3.09 and 3.59 Å [NaS₃Te₂ square pyramid]", "Al": "3 S (1 at 2.25 and 2 at 2.26 Å) and 1 Te at 2.61 Å [AlS₃Te tetrahedron, angles 102 to 122°]", "Te": "2 Al at 2.61 Å (117° apart) and 4 Na (2 at 3.09 and 2 at 3.59 Å)", "S1": "2 Al at 2.25 Å (117° apart) and 2 Na at 2.75 Å", "S2": "2 Al at 2.26 Å (117° apart) and 2 Na at 2.82 Å"}, "shortest_distances_of_other_pairs_Å": {"Na–Na": 3.64, "Na–Al": 3.69, "Al–Al": 3.83}, "lowest_mixture_of_other_formulas": [{"formula": "NaAlS2", "space_group": "C2/c", "share_of_atoms": 0.75, "formation_energy_eV_per_atom": -1.419, "structure_is_from": "our own calculations"}, {"formula": "NaAlTe2", "space_group": "I4/mcm", "share_of_atoms": 0.25, "formation_energy_eV_per_atom": -0.811, "structure_is_from": "the Materials Project"}], "energy_above_that_mixture_meV_per_atom": 17}, "notes_on_the_results": {"notes": ["Through its 2 Te and 3 S, Na shares edges with 2 Na and 1 Al, and corners with 5 Na (Na–S/Te–Na 93 to 146°) and 8 Al. Through its 1 Te and 3 S, Al shares an edge with 1 Na, and corners with 8 Na and 4 Al (Al–S/Te–Al 117°).", "No moments survive from a start with parallel spins.", "The band gap is indirect, from a point near k = (0.87, 0, −0.48) to Γ. The least direct gap lies at Γ. Here k is in the reciprocal axes of the conventional cell."], "on_the_method": {"known_error": "On compounds with a large volume per atom in our tests, it missed measured formation enthalpies by 0.06 eV per atom and volumes by 1.7% on average. Its competing phases and elements may have used any of our builds. Put on one zero, their energies agreed within 0.13 meV per atom in nine of ten, but about one magnetic run in fifty ended in another state."}}, "run_times": {"relaxation_and_ground_state": ["The learned potential PET-MAD, first guess at the structure, which DFT may not use (8 atoms): 15 s on 4 vCPUs (AMD EPYC).", "r²SCAN+rVV10 single point, 3 runs (8 atoms): from 9 s (3×3×3 k-mesh) to 25 s (200 k-points) on 4 vCPUs (Intel Xeon), summing to 53 s.", "r²SCAN+rVV10 relaxation (8 atoms, 48 k-points, 6 steps): 23 s on 4 vCPUs (Intel Xeon).", "r²SCAN+rVV10 single point with band energies (8 atoms, 48 k-points, bands at 107 k-points): 15 s on 16 vCPUs (Intel Xeon).", "r²SCAN+rVV10 single point with band energies, 2 runs (8 atoms, 48 k-points): 13 s (bands at 21 k-points) and 15 s (bands at 20 k-points) on 4 vCPUs (Intel Xeon).", "r²SCAN+rVV10+SOC single point with band energies (8 atoms, 3×3×3 k-mesh, bands at 11 k-points): 8 s on 16 vCPUs (Intel Xeon).", "Together these used 14 vCPU-minutes."]}}